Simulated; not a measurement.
{"formula": "YMnAl4", "space_group": "Pmma", "property": "magnetocrystalline anisotropy and orbital moments", "method": {"name": "r²SCAN with spin–orbit coupling, in the projected form, by second variation, summed by tetrahedra", "program": "dft", "known_error": "On 20 ferromagnetic metals in our tests, given their measured structures and orders, it had the measured easy direction for 16 and the anisotropy constant within a factor of two for 10, but another order can reverse its sign. r²SCAN has no unique form for spins that can tilt. On 60 random magnets with small cells, in the DFT code but with smearing, older PAW data and coarser k-meshes, the spin–orbit part in its multicollinear form, which we trust less, differed from the projected form's by a median of 21%, and had the other sign for 6. In the projected form, second variation came within 10% of self-consistent runs for 56 of the 58 of those that had both."}, "notes": ["The anisotropy is for 0 K, and includes the dipolar energy. We haven't tested the orbital moments against measurements.", "An element's sites are numbered as they come in the structure.", "The remaining notes are on the crystal's structure and ground state.", "r²SCAN can give a metal moments that are too large, or that the real one lacks, and can choose the wrong order."], "caution": "Some of these results are doubtful; see the notes after them.", "values": {"anisotropy_constant_MJ_per_m3": 0.0022, "anisotropy_energy_meV_per_magnetic_atom": 0.0014, "hard_axis": "b", "direction_is_clear_of_the_k_point_error": false, "spin_magnetisation_T": 0.19, "orbital_moments_μB": {"spins along c": {"Y": -0.006, "Mn": 0.024}, "spins along a": {"Y": -0.006, "Mn": 0.022}}}, "structure": {"cell": {"a": 7.719, "b": 4.016, "c": 6.835}, "sites": [["Y", "2e", 0.25, 0, 0.3754], ["Mn", "2e", 0.25, 0, 0.8022], ["Al", "2a", 0, 0, 0], ["Al", "2f", 0.25, 0.5, 0.0399], ["Al", "4j", 0.0663, 0.5, 0.6914]], "relaxed_in": "r²SCAN", "starting_structure": "a calculated one from the Alexandria database"}, "ground_state": {"method": "r²SCAN", "program": "dft", "energy_above_hull_meV_per_atom": 69, "magnetic_order": "ferromagnetic"}, "notes_on_the_results": {"notes": ["Spin–orbit coupling is added to the collinear state by second variation. In r²SCAN the spin moments within atomic spheres are Y −0.11, Mn 2.08, Al1 −0.06 μB.", "The easiest direction comes out as c. Spins along a cost 0.0014 meV per magnetic atom more, and along b, the hardest, 0.0775. The barrier between the first two is K = 0.0022 MJ/m³, to within about 0.0047 from the k-points and how they are summed. K is too near its error, so which direction is easier isn't settled.", "In meV per magnetic atom, the energy along a less that along c is made of +0.0030 from spin–orbit coupling in second variation with smearing, +0.0013 from removing the smearing and −0.0028 from the dipolar fields between the atoms (without a sample's shape). Half the change in each element's spin–orbit energy is Y +0.0035, Mn −0.0021, Al +0.0022. That splits what two elements cause together equally between them, and would add up to the first part if second order were exact.", "Orbital moments are means over a site's atoms, projected on orthogonalised (Löwdin) atomic orbitals, in second variation, and positive where parallel to the atom's spin.", "The anisotropy field 2|K|/M would be 0.0294 T and the hardness 0.28, but no field, magnetic hardness or energy product is given as a value, since K's sign isn't settled.", "The dipolar part is summed over the spin density of the run without spin–orbit coupling. It leaves out each atom's field on itself, taking an atom to be all the points that lie nearest to it. With touching spheres as the atoms, it would be −0.0022 meV per magnetic atom, in place of −0.0028.", "In its projected form, r²SCAN sees the spin density only along the direction that is being tested, so a tilt of the spins away from that direction has no exchange field.", "The finest k-mesh has 2,000 points. The directions' energies are summed on it by tetrahedra, which have no smearing but converge more slowly with the k-mesh. The density, the spin and orbital moments and the elements' shares have a Gaussian smearing of 0.1 eV. The PAW data and the cutoff, of 528 eV, are the defaults of the DFT code."]}, "run_times": {"this_property": ["r²SCAN single point (12 atoms, 250 k-points, spin-polarised): 20 s on 4 vCPUs (Intel Xeon).", "NumPy and SciPy, dipolar sum over the spin density: 6 s on 4 vCPUs (Intel Xeon).", "r²SCAN single point with force-theorem magnetic anisotropy, continued from the converged state (12 atoms, 250 k-points, 2,000-point k-mesh for the non-self-consistent bands, spin-polarised): 3.8 min on 4 vCPUs (Intel Xeon).", "Together these used 17 vCPU-minutes."]}}